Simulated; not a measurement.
{"formula": "Rb3Cu2NiCl9", "space_group": "P-3m1", "property": "plasma frequency and Fermi velocity", "method": {"name": "r²SCAN+U (U = 3 eV on Cu and 2.4 eV on Ni)", "program": "The DFT code and BoltzTraP2 26.3.1", "known_error": "In our tests on 28 metals, its plasma frequencies missed the measured ones by 13% in the median and were mostly too high, most of all in the magnets Fe and FeSn, at 1.7 and 2.6 times the measured."}, "notes": ["BoltzTraP2 interpolated the bands from 553 irreducible k-points. The sums over the Fermi surface are at 300 K, without spin–orbit coupling. The plasma frequency is Drude's, unscreened. All electrons are taken to have one mean free path λ, which isn't calculated. Correlations that make electrons heavier are left out.", "These figures depend on the U, and this method can leave a real Mott insulator metallic.", "These are the figures of the magnetic order that is given, and can change much with that order.", "The remaining notes are on the crystal's structure and ground state.", "r²SCAN+U can choose the wrong magnetic order, or give one to a crystal that really has none."], "caution": "The crystal's structure or ground state is in some doubt; see the notes after the results.", "values": {"plasma_frequency_eV": 1.37, "rms_fermi_velocity_1e5_m_per_s": 3.11, "resistivity_times_mean_free_path_1e-16_ohm_m2": 84.7, "lowest_plasma_frequency_eV": 1.31, "highest_plasma_frequency_eV": 1.4, "resistivity_times_mean_free_path_along_best_axis_1e-16_ohm_m2": 83.4, "resistivity_times_mean_free_path_along_worst_axis_1e-16_ohm_m2": 87.4, "spin_polarisation_of_current_percent": 100}, "structure": {"cell": {"a": 6.885, "c": 8.418}, "sites": [["Rb", "1a", 0, 0, 0], ["Rb", "2d", "1/3", "2/3", 0.3336], ["Cu", "2d", "1/3", "2/3", 0.8356], ["Ni", "1b", 0, 0, 0.5], ["Cl", "3e", 0.5, 0, 0], ["Cl", "6i", 0.1652, 0.8348, 0.6652]], "relaxed_in": "r²SCAN+U (U = 3 eV on Cu and 2.4 eV on Ni)", "starting_structure": "a calculated one from the Alexandria database"}, "ground_state": {"method": "r²SCAN+U", "program": "dft", "energy_above_hull_meV_per_atom": 61, "magnetic_order": "ferrimagnetic"}, "notes_on_the_results": {"notes": ["The plasma frequency is 1.40 eV in the ab plane and 1.31 along c, with a root mean square of 1.37.", "The resistivity times λ is 83.4 × 10⁻¹⁶ Ω m² in the ab plane and 87.4 along c, with a harmonic mean of 84.7.", "The mean plasma frequency is 1.37 eV for the spin of the positive moments and 0.00 eV for the spin of the negative moments, which add in squares. In these sums the two spins have 0.17 and 0.00 states per eV and atom. With one relaxation time, the current's spin polarisation is 100%, in favour of the spin of the positive moments.", "The remaining notes are on the crystal's structure and ground state.", "The ground state's Fermi level lies about 1.0 eV below a gap of about 1.2 eV, with 2 holes between them for every 15 atoms.", "The crystal comes out as a metal with its U, which suits insulators: a U favours moments, and an order of charges or orbitals that would open a gap can be missed."]}, "run_times": {"this_property": ["r²SCAN+U single point with band energies, 8 runs (15 atoms, 392 k-points, spin-polarised): from 33 s (bands at 94 k-points) to 1.7 min (bands at 320 k-points) on 16 vCPUs (Intel Xeon), summing to 8.9 min.", "BoltzTraP2, band interpolation and Boltzmann transport, 4 runs (15 atoms, 12 bands): from 3 s (38 irreducible k-points) to 6 s (553 irreducible k-points) on 4 vCPUs (Intel Xeon), summing to 15 s.", "Together these used 2.4 vCPU-hours."]}}